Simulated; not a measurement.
{"formula": "CdGeAsP", "space_group": "Cc", "property": "Pockels effect", "method": {"name": "r²SCAN perturbation theory for χ⁽²⁾, the Raman tensors, the Born charges and the vibrations at Γ, in a clamped cell at 0 K and at low optical frequency", "program": "The DFT code, with our own scripts for combining those by Veithen, Gonze and Ghosez's formula", "known_error": "The error of these figures isn't known, since our tests against measurement counted no such run."}, "caution": "Some of these results are doubtful; see the notes after them.", "structure": {"cell": {"a": 8.302, "b": 8.304, "c": 6.871, "beta": 126.49}, "sites": [["Cd", "4a", 0, 0.1343, 0], ["Ge", "4a", 0.0128, 0.3795, 0.5005], ["As", "4a", 0.1481, 0.1378, 0.7493], ["P", "4a", 0.1182, 0.3931, 0.2513]], "relaxed_in": "r²SCAN", "starting_structure": "a calculated one from the Open Quantum Materials Database"}, "values": {"largest_r_pm_per_V": null, "largest_n3r_pm_per_V": null, "largest_n3r_over_the_permittivity_along_the_field_pm_per_V": null}, "ground_state": {"method": "r²SCAN", "program": "dft", "energy_above_hull_meV_per_atom": 3, "magnetic_order": "none"}, "notes_on_the_results": {"notes": ["This run failed a check, so its figures are only in these notes, as calculated, and aren't given as values. In r²SCAN the least direct gap is only 0.65 eV, under our limit of 0.7 eV, below which a response of third order depends strongly on the gap, and may not be converged.", "The electrons' response keeps r²SCAN's own gap, which is about 0.7 eV on its k-mesh, though a mesh can miss the band edges. The cell is clamped, as above its acoustic resonances, so the part that a piezoelectric strain adds is left out.", "r in pm/V, with its electrons' and its ions' parts in brackets, and x along a, y along b and z normal to both: r₁₃ = +4.96 (+5.52, −0.56), r₂₃ = −4.90 (−5.44, +0.53), r₅₁ = +4.53 (+5.31, −0.78), r₄₂ = −4.45 (−5.24, +0.78), r₁₁ = −0.76 (−0.62, −0.14), r₂₁ = +0.37 (+0.10, +0.27), and the other independent entries are smaller.", "The largest coefficient for any polarisation of the light and direction of the field is 5.62 pm/V, for light polarised at θ = 60° from z and φ = 180° from x, and a field at θ = 53° from z and φ = 180° from x. The clamped permittivity along that field is 14.8.", "Of that coefficient, taken as positive, the electrons give +6.35 pm/V and the ions −0.73. The ions' largest parts come from the vibrations at 326 cm⁻¹ (−0.29 pm/V, with its kinetic energy 77% on P and 21% on Ge), 367 cm⁻¹ (−0.25 pm/V, with 77% on P and 22% on Ge) and 196 cm⁻¹ (−0.20 pm/V, with 71% on As and 25% on Cd).", "The electrons' refractive index n at low frequency is 3.498 for light polarised at θ = 80° from z and φ = 180° from x; 3.502 along b; 3.571 at θ = 10° from z and φ = 0° from x (x lies along a, and z is normal to a and b). A field E changes the refractive index n by −n³rE/2.", "The product n³r reaches 242 pm/V, for about the same light and field as r.", "The ratio of n³r to the clamped permittivity along the field reaches 16.4 pm/V, for about the same light and field as r.", "The remaining notes are on the crystal's structure and ground state.", "At its size, the gap in r²SCAN is typically 20 to 40% too narrow, by our tests, and can be under half the real one."]}, "run_times": {"this_property": ["r²SCAN DFPT Raman tensors and χ⁽²⁾ with their ground state (8 atoms, 4×4×4 k-mesh, 648-point k-mesh for the density and further k-points of its own for the field's response): 19 min on 16 vCPUs (AMD EPYC).", "r²SCAN DFPT Γ-point phonons, permittivity and Born charges with their ground state (8 atoms, 200 k-points, further k-points of its own for the field's response): 4.7 min on 16 vCPUs (AMD EPYC).", "Together these used 6.2 vCPU-hours."]}}